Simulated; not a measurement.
{"material": "amorphous Si₀.₉Zr₀.₁O₂ on 4H-SiC", "family": "amorphous insulators on GaN and silicon carbide", "design": {"channel": "4H-SiC", "host": "Si", "guest": "Zr", "share": 0.1, "nitrogen": 0}, "what": "one periodic stack of amorphous Si₀.₉Zr₀.₁O₂ and 4H-SiC(0001), with two interfaces", "formula": "Zr4C120H24O84Si152", "method": "Quenched from the melt with the learned potential PET-MAD, and partly relaxed in r²SCAN with the channel's inner planes held. The barriers use this stack's line-up, HSE06 edges for the channel, and dielectric-dependent PBE0 edges for the vibrating glass. The channel is two mirrored halves, whose backs are capped with hydrogen and face each other across a gap.", "check_against_measurements": {"summary": "Barriers for holes were compared with 18 photoemission values from three groups, mostly of simple oxides on GaN. A change of insulator within one group's values was 0.63 eV off, against 1.03 eV for predicting no change, but among the metal oxides alone it was hardly better than predicting no change. Barriers for electrons failed the same check (1.6 eV off, no better than no change), and oxynitrides, the interface's own dipole and the other properties are unchecked.", "properties": {"barrier for holes": {"bar": "missed, with an error in a change of 0.63 eV, where 0.5 was allowed and predicting no change gives 1.03", "least_change_taken_as_resolved": "0.65 eV"}}, "failed": {"barrier for electrons": "an error in a change of 1.63 eV, against a bar of 0.50 and 1.60 for predicting no change"}}, "known_limit": "Against 12 measured cases on GaN and SiC, ten of this method's conduction edges were within about 0.8 eV, as often high as low. MgO's was about 3 eV too low, and that of an oxide of Al and Ti 1.5 eV too high. So a change in the barrier for electrons between insulators was no better than predicting none.", "caveats": ["By our own rule, a cell is partly crystallised if its cations' strongest Bragg peak is over half a perfect crystal's. Glassy ones have 0.15 to 0.4 of it, and some lie between.", "The hybrid's gaps of these glasses can miss those of real films by about 2 eV either way. Silica's is 9.9 eV against a measured 8.9 (Afanas'ev and Stesmans, 2000), and MgO's barriers on GaN are 2.3 eV for holes and 0.1 for electrons, against a measured 1.2 and 2.8 (Supardan and colleagues, 2019)."], "against_photoemission": "This very pair wasn't compared. In the check's SiO₂ on 4H-SiC, the insulator's conduction edge over the channel's valence edge is 0.13 eV above one group's measured value, and the barrier for holes is 0.88 eV above one group's measured value. This design may miss by another amount.", "quench_ps": 13.8, "partly_crystallised": false, "strongest_bragg_peak_of_the_cations": 0.274, "barriers_ev": {"electrons": 3.047, "holes": 3.206}, "r2scan_gap_at_one_k_point_ev": 1.696, "largest_force_left_ev_angstrom": 0.073, "structure_from_learned_potential": {"lattice_angstrom": [[9.228, 5.328, 0.0], [-9.228, 5.328, 0.0], [0.0, 0.0, 46.918]], "sites_fractional": [["Si", 0.9953, 0.4981, 0.5832], ["Si", 0.1677, 0.8359, 0.5828], ["Si", 0.9978, 0.0013, 0.5774], ["Si", 0.1645, 0.3409, 0.5853], ["Si", 0.3188, 0.6573, 0.5882], ["Si", 0.3344, 0.1691, 0.582], ["Si", 0.5026, 0.5017, 0.585], ["Si", 0.6598, 0.8325, 0.5869], ["Si", 0.4916, 0.0003, 0.5865], ["Si", 0.6668, 0.3361, 0.5841], ["Si", 0.8303, 0.6667, 0.5817], ["Si", 0.8379, 0.1695, 0.584], ["C", 0.1627, 0.6668, 0.5707], ["C", 0.3326, 0.0017, 0.569], ["C", 0.1647, 0.1705, 0.5716], ["C", 0.3349, 0.5014, 0.572], ["C", 0.492, 0.8311, 0.5741], ["C", 0.5002, 0.3355, 0.5701], ["C", 0.6642, 0.6706, 0.5707], ["C", 0.8283, 0.997, 0.571], ["C", 0.665, 0.1655, 0.573], ["C", 0.8312, 0.5002, 0.5694], ["C", 0.9991, 0.8345, 0.5704], ["C", 0.9992, 0.3341, 0.5693], ["Si", 0.1668, 0.6666, 0.5307], ["Si", 0.3343, 0.0, 0.5298], ["Si", 0.1666, 0.1683, 0.53], ["Si", 0.3339, 0.501, 0.5313], ["Si", 0.4975, 0.832, 0.5321], ["Si", 0.5005, 0.3342, 0.5302], ["Si", 0.6651, 0.6673, 0.5306], ["Si", 0.8316, 0.9989, 0.53], ["Si", 0.666, 0.1665, 0.5313], ["Si", 0.8328, 0.4993, 0.5299], ["Si", 0.9999, 0.833, 0.5294], ["Si", 0.0, 0.3338, 0.5301], ["C", 0.1667, 0.5, 0.5171], ["C", 0.3333, 0.8333, 0.5171], ["C", 0.1667, 1.0, 0.5171], ["C", 0.3333, 0.3333, 0.5171], ["C", 0.5, 0.6667, 0.5171], ["C", 0.5, 0.1667, 0.5171], ["C", 0.6667, 0.5, 0.5171], ["C", 0.8333, 0.8333, 0.5171], ["C", 0.6667, 1.0, 0.5171], ["C", 0.8333, 0.3333, 0.5171], ["C", 0.0, 0.6667, 0.5171], ["C", 0.0, 0.1667, 0.5171], ["Si", 0.1667, 0.5, 0.4768], ["Si", 0.3333, 0.8333, 0.4768], ["Si", 0.1667, 1.0, 0.4768], ["Si", 0.3333, 0.3333, 0.4768], ["Si", 0.5, 0.6667, 0.4768], ["Si", 0.5, 0.1667, 0.4768], ["Si", 0.6667, 0.5, 0.4768], ["Si", 0.8333, 0.8333, 0.4768], ["Si", 0.6667, 1.0, 0.4768], ["Si", 0.8333, 0.3333, 0.4768], ["Si", 0.0, 0.6667, 0.4768], ["Si", 0.0, 0.1667, 0.4768], ["C", 0.1667, 0.6667, 0.4633], ["C", 0.3333, 0.0, 0.4633], ["C", 0.1667, 0.1667, 0.4633], ["C", 0.3333, 0.5, 0.4633], ["C", 0.5, 0.8333, 0.4633], ["C", 0.5, 0.3333, 0.4633], ["C", 0.6667, 0.6667, 0.4633], ["C", 0.8333, 0.0, 0.4633], ["C", 0.6667, 0.1667, 0.4633], ["C", 0.8333, 0.5, 0.4633], ["C", 0.0, 0.8333, 0.4633], ["C", 0.0, 0.3333, 0.4633], ["Si", 0.1667, 0.6667, 0.4231], ["Si", 0.3333, 0.0, 0.4231], ["Si", 0.1667, 0.1667, 0.4231], ["Si", 0.3333, 0.5, 0.4231], ["Si", 0.5, 0.8333, 0.4231], ["Si", 0.5, 0.3333, 0.4231], ["Si", 0.6667, 0.6667, 0.4231], ["Si", 0.8333, 0.0, 0.4231], ["Si", 0.6667, 0.1667, 0.4231], ["Si", 0.8333, 0.5, 0.4231], ["Si", 0.0, 0.8333, 0.4231], ["Si", 0.0, 0.3333, 0.4231], ["C", 1.0, 0.5, 0.4098], ["C", 0.1667, 0.8333, 0.4098], ["C", 0.0, 0.0, 0.4098], ["C", 0.1667, 0.3333, 0.4098], ["C", 0.3333, 0.6667, 0.4098], ["C", 0.3333, 0.1667, 0.4098], ["C", 0.5, 0.5, 0.4098], ["C", 0.6667, 0.8333, 0.4098], ["C", 0.5, 1.0, 0.4098], ["C", 0.6667, 0.3333, 0.4098], ["C", 0.8333, 0.6667, 0.4098], ["C", 0.8333, 0.1667, 0.4098], ["Si", 1.0, 0.5, 0.3694], ["Si", 0.1667, 0.8333, 0.3694], ["Si", 0.0, 0.0, 0.3694], ["Si", 0.1667, 0.3333, 0.3694], ["Si", 0.3333, 0.6667, 0.3694], ["Si", 0.3333, 0.1667, 0.3694], ["Si", 0.5, 0.5, 0.3694], ["Si", 0.6667, 0.8333, 0.3694], ["Si", 0.5, 1.0, 0.3694], ["Si", 0.6667, 0.3333, 0.3694], ["Si", 0.8333, 0.6667, 0.3694], ["Si", 0.8333, 0.1667, 0.3694], ["C", 0.1667, 0.6667, 0.356], ["C", 0.3333, 0.0, 0.356], ["C", 0.1667, 0.1667, 0.356], ["C", 0.3333, 0.5, 0.356], ["C", 0.5, 0.8333, 0.356], ["C", 0.5, 0.3333, 0.356], ["C", 0.6667, 0.6667, 0.356], ["C", 0.8333, 0.0, 0.356], ["C", 0.6667, 0.1667, 0.356], ["C", 0.8333, 0.5, 0.356], ["C", 0.0, 0.8333, 0.356], ["C", 0.0, 0.3333, 0.356], ["H", 0.1667, 0.6667, 0.3332], ["H", 0.3333, 0.0, 0.3332], ["H", 0.1667, 0.1667, 0.3332], ["H", 0.3333, 0.5, 0.3332], ["H", 0.5, 0.8333, 0.3332], ["H", 0.5, 0.3333, 0.3332], ["H", 0.6667, 0.6667, 0.3332], ["H", 0.8333, 0.0, 0.3332], ["H", 0.6667, 0.1667, 0.3332], ["H", 0.8333, 0.5, 0.3332], ["H", 0.0, 0.8333, 0.3332], ["H", 0.0, 0.3333, 0.3332], ["Si", 0.0044, 0.5069, 0.0011], ["Si", 0.1653, 0.8352, 0.0007], ["Si", 0.0094, 0.0095, 0.9986], ["Si", 0.173, 0.3344, 0.9983], ["Si", 0.3311, 0.671, 0.9992], ["Si", 0.3362, 0.1713, 0.0004], ["Si", 0.5063, 0.5113, 0.9984], ["Si", 0.6682, 0.8451, 0.0009], ["Si", 0.5029, 0.0049, 0.0009], ["Si", 0.6731, 0.3391, 0.9997], ["Si", 0.8327, 0.6763, 0.9988], ["Si", 0.8411, 0.177, 0.0014], ["C", 0.1673, 0.6704, 0.0144], ["C", 0.3356, 0.0037, 0.0131], ["C", 0.171, 0.1714, 0.0143], ["C", 0.3365, 0.5042, 0.0117], ["C", 0.4992, 0.837, 0.0139], ["C", 0.5058, 0.3409, 0.0117], ["C", 0.6684, 0.6759, 0.0133], ["C", 0.8402, 0.0081, 0.0126], ["C", 0.6703, 0.1719, 0.0139], ["C", 0.8359, 0.5081, 0.0129], ["C", 0.9999, 0.839, 0.0128], ["C", 0.0085, 0.3407, 0.0135], ["Si", 0.1666, 0.6669, 0.054], ["Si", 0.3336, 0.0005, 0.0536], ["Si", 0.167, 0.1673, 0.0538], ["Si", 0.3337, 0.5004, 0.0528], ["Si", 0.4994, 0.8334, 0.0538], ["Si", 0.5011, 0.335, 0.053], ["Si", 0.6667, 0.6681, 0.0535], ["Si", 0.8351, 0.0014, 0.0534], ["Si", 0.6671, 0.1675, 0.0539], ["Si", 0.8337, 0.5018, 0.0534], ["Si", 0.9995, 0.8343, 0.0533], ["Si", 0.0022, 0.3347, 0.0537], ["C", 0.1667, 0.5, 0.067], ["C", 0.3333, 0.8333, 0.067], ["C", 0.1667, 1.0, 0.067], ["C", 0.3333, 0.3333, 0.067], ["C", 0.5, 0.6667, 0.067], ["C", 0.5, 0.1667, 0.067], ["C", 0.6667, 0.5, 0.067], ["C", 0.8333, 0.8333, 0.067], ["C", 0.6667, 1.0, 0.067], ["C", 0.8333, 0.3333, 0.067], ["C", 0.0, 0.6667, 0.067], ["C", 0.0, 0.1667, 0.067], ["Si", 0.1667, 0.5, 0.1073], ["Si", 0.3333, 0.8333, 0.1073], ["Si", 0.1667, 1.0, 0.1073], ["Si", 0.3333, 0.3333, 0.1073], ["Si", 0.5, 0.6667, 0.1073], ["Si", 0.5, 0.1667, 0.1073], ["Si", 0.6667, 0.5, 0.1073], ["Si", 0.8333, 0.8333, 0.1073], ["Si", 0.6667, 1.0, 0.1073], ["Si", 0.8333, 0.3333, 0.1073], ["Si", 0.0, 0.6667, 0.1073], ["Si", 0.0, 0.1667, 0.1073], ["C", 0.1667, 0.6667, 0.1208], ["C", 0.3333, 0.0, 0.1208], ["C", 0.1667, 0.1667, 0.1208], ["C", 0.3333, 0.5, 0.1208], ["C", 0.5, 0.8333, 0.1208], ["C", 0.5, 0.3333, 0.1208], ["C", 0.6667, 0.6667, 0.1208], ["C", 0.8333, 0.0, 0.1208], ["C", 0.6667, 0.1667, 0.1208], ["C", 0.8333, 0.5, 0.1208], ["C", 0.0, 0.8333, 0.1208], ["C", 0.0, 0.3333, 0.1208], ["Si", 0.1667, 0.6667, 0.161], ["Si", 0.3333, 0.0, 0.161], ["Si", 0.1667, 0.1667, 0.161], ["Si", 0.3333, 0.5, 0.161], ["Si", 0.5, 0.8333, 0.161], ["Si", 0.5, 0.3333, 0.161], ["Si", 0.6667, 0.6667, 0.161], ["Si", 0.8333, 0.0, 0.161], ["Si", 0.6667, 0.1667, 0.161], ["Si", 0.8333, 0.5, 0.161], ["Si", 0.0, 0.8333, 0.161], ["Si", 0.0, 0.3333, 0.161], ["C", 1.0, 0.5, 0.1743], ["C", 0.1667, 0.8333, 0.1743], ["C", 0.0, 0.0, 0.1743], ["C", 0.1667, 0.3333, 0.1743], ["C", 0.3333, 0.6667, 0.1743], ["C", 0.3333, 0.1667, 0.1743], ["C", 0.5, 0.5, 0.1743], ["C", 0.6667, 0.8333, 0.1743], ["C", 0.5, 1.0, 0.1743], ["C", 0.6667, 0.3333, 0.1743], ["C", 0.8333, 0.6667, 0.1743], ["C", 0.8333, 0.1667, 0.1743], ["Si", 1.0, 0.5, 0.2147], ["Si", 0.1667, 0.8333, 0.2147], ["Si", 0.0, 0.0, 0.2147], ["Si", 0.1667, 0.3333, 0.2147], ["Si", 0.3333, 0.6667, 0.2147], ["Si", 0.3333, 0.1667, 0.2147], ["Si", 0.5, 0.5, 0.2147], ["Si", 0.6667, 0.8333, 0.2147], ["Si", 0.5, 1.0, 0.2147], ["Si", 0.6667, 0.3333, 0.2147], ["Si", 0.8333, 0.6667, 0.2147], ["Si", 0.8333, 0.1667, 0.2147], ["C", 0.1667, 0.6667, 0.2281], ["C", 0.3333, 0.0, 0.2281], ["C", 0.1667, 0.1667, 0.2281], ["C", 0.3333, 0.5, 0.2281], ["C", 0.5, 0.8333, 0.2281], ["C", 0.5, 0.3333, 0.2281], ["C", 0.6667, 0.6667, 0.2281], ["C", 0.8333, 0.0, 0.2281], ["C", 0.6667, 0.1667, 0.2281], ["C", 0.8333, 0.5, 0.2281], ["C", 0.0, 0.8333, 0.2281], ["C", 0.0, 0.3333, 0.2281], ["H", 0.1667, 0.6667, 0.2509], ["H", 0.3333, 0.0, 0.2509], ["H", 0.1667, 0.1667, 0.2509], ["H", 0.3333, 0.5, 0.2509], ["H", 0.5, 0.8333, 0.2509], ["H", 0.5, 0.3333, 0.2509], ["H", 0.6667, 0.6667, 0.2509], ["H", 0.8333, 0.0, 0.2509], ["H", 0.6667, 0.1667, 0.2509], ["H", 0.8333, 0.5, 0.2509], ["H", 0.0, 0.8333, 0.2509], ["H", 0.0, 0.3333, 0.2509], ["O", 0.8225, 0.6558, 0.616], ["O", 0.7654, 0.0359, 0.664], ["O", 0.5325, 0.6832, 0.8329], ["O", 0.9428, 0.2891, 0.8245], ["O", 0.8498, 0.2059, 0.9666], ["O", 0.8433, 0.7113, 0.809], ["Si", 0.0868, 0.9906, 0.6687], ["O", 0.4768, 0.8257, 0.9241], ["O", 0.8094, 0.4891, 0.8773], ["O", 0.8118, 0.6828, 0.9639], ["Si", 0.8193, 0.1734, 0.9002], ["O", 0.2861, 0.9343, 0.9167], ["Si", 0.7725, 0.5538, 0.7933], ["O", 0.2353, 0.1032, 0.7491], ["O", 0.8239, 0.4441, 0.8062], ["Si", 0.9016, 0.1519, 0.7577], ["Si", 0.6629, 0.8636, 0.6568], ["O", 0.9928, 0.8159, 0.6662], ["Si", 0.8488, 0.3463, 0.9532], ["Si", 0.2339, 0.1469, 0.8236], ["Si", 0.9486, 0.4974, 0.8925], ["O", 0.8924, 0.0653, 0.7865], ["O", 0.0732, 0.1225, 0.8321], ["O", 0.7447, 0.7879, 0.6705], ["O", 0.5996, 0.8346, 0.7813], ["O", 0.9891, 0.4802, 0.6173], ["O", 0.1576, 0.3575, 0.6192], ["O", 0.1148, 0.5824, 0.6647], ["O", 0.2744, 0.5733, 0.7029], ["Si", 0.4517, 0.6636, 0.6996], ["O", 0.0371, 0.0318, 0.9638], ["O", 0.1503, 0.8198, 0.9668], ["O", 0.6732, 0.3616, 0.6187], ["O", 0.0438, 0.6299, 0.9128], ["O", 0.5478, 0.7662, 0.7262], ["O", 0.819, 0.5608, 0.7598], ["Si", 0.6705, 0.6206, 0.9427], ["Si", 0.9341, 0.3843, 0.7988], ["Si", 0.1876, 0.1686, 0.9492], ["O", 0.8957, 0.2951, 0.7684], ["O", 0.3255, 0.1711, 0.966], ["O", 0.0527, 0.2015, 0.7392], ["Si", 0.1738, 0.1666, 0.7243], ["O", 0.5143, 0.0068, 0.9656], ["Zr", 0.9321, 0.9266, 0.8045], ["O", 0.313, 0.6756, 0.9654], ["O", 0.2042, 0.8491, 0.7641], ["O", 0.8421, 0.6814, 0.7108], ["Si", 0.8306, 0.7062, 0.6775], ["Si", 0.9213, 0.1519, 0.6489], ["O", 0.5071, 0.5461, 0.6986], ["Si", 0.436, 0.4262, 0.7857], ["O", 0.3469, 0.5113, 0.7905], ["Si", 0.5953, 0.896, 0.7488], ["O", 0.2161, 0.7705, 0.7117], ["O", 0.7511, 0.0379, 0.741], ["Si", 0.5538, 0.7659, 0.9016], ["Si", 0.453, 0.5542, 0.8572], ["O", 0.2927, 0.4226, 0.8495], ["O", 0.1659, 0.9969, 0.8032], ["Si", 0.5228, 0.8059, 0.813], ["Zr", 0.2245, 0.7553, 0.9354], ["O", 0.0446, 0.4606, 0.8725], ["Si", 0.311, 0.0102, 0.6313], ["Zr", 0.3544, 0.1031, 0.8912], ["Zr", 0.0731, 0.3033, 0.8553], ["O", 0.5471, 0.2756, 0.8939], ["Si", 0.2944, 0.8069, 0.7428], ["O", 0.6025, 0.9623, 0.8287], ["O", 0.4468, 0.9913, 0.8709], ["O", 0.6586, 0.8422, 0.6216], ["O", 0.9649, 0.5229, 0.7145], ["O", 0.9895, 0.4912, 0.9655], ["O", 0.6619, 0.7357, 0.9207], ["O", 0.177, 0.8636, 0.617], ["O", 0.3516, 0.7453, 0.8081], ["O", 0.0977, 0.5218, 0.7966], ["O", 0.6665, 0.8728, 0.9664], ["Si", 0.5939, 0.0017, 0.8622], ["O", 0.3068, 0.1368, 0.8518], ["O", 0.7014, 0.3402, 0.9645], ["O", 0.644, 0.4115, 0.7181], ["O", 0.2731, 0.622, 0.6214], ["O", 0.8582, 0.1573, 0.6173], ["O", 0.5029, 0.7735, 0.6716], ["O", 0.4547, 0.4269, 0.7519], ["O", 0.464, 0.9335, 0.7454], ["O", 0.5983, 0.4883, 0.798], ["O", 0.639, 0.8904, 0.8782], ["O", 0.5377, 0.5063, 0.6196], ["O", 0.6797, 0.5123, 0.9205], ["O", 0.0191, 0.0679, 0.6476], ["Si", 0.598, 0.9467, 0.9461], ["Si", 0.4886, 0.4141, 0.7189], ["O", 0.2532, 0.0244, 0.6621], ["O", 0.7291, 0.1608, 0.8718], ["O", 0.0826, 0.0459, 0.7004], ["O", 0.277, 0.6576, 0.7554], ["O", 0.5714, 0.5068, 0.8667], ["Si", 0.1105, 0.4722, 0.6386], ["Si", 0.1332, 0.6032, 0.6987], ["Si", 0.6877, 0.5119, 0.631], ["O", 0.9686, 0.1866, 0.8911], ["O", 0.2221, 0.1654, 0.9162], ["O", 0.7379, 0.543, 0.6635], ["O", 0.0081, 0.3172, 0.66], ["O", 0.5282, 0.5358, 0.9635], ["O", 0.1786, 0.3098, 0.9635], ["Si", 0.6469, 0.4453, 0.8886], ["O", 0.9797, 0.8947, 0.7655], ["O", 0.4578, 0.0044, 0.6213], ["O", 0.8635, 0.3401, 0.9172], ["O", 0.3357, 0.2712, 0.8013], ["Si", 0.1509, 0.9614, 0.7682], ["Si", 0.2641, 0.6032, 0.7878], ["Si", 0.8193, 0.5347, 0.7258], ["O", 0.7171, 0.0628, 0.9244], ["O", 0.3323, 0.1586, 0.6163], ["O", 0.4268, 0.6257, 0.8861], ["O", 0.3264, 0.2826, 0.7089]]}, "structure_after_r2scan": {"lattice_angstrom": [[9.228, 5.328, 0.0], [-9.228, 5.328, 0.0], [0.0, 0.0, 46.918]], "sites_fractional": [["Si", 0.9949, 0.4956, 0.5835], ["Si", 0.167, 0.8339, 0.5827], ["Si", 0.9975, 0.9994, 0.5777], ["Si", 0.1646, 0.3381, 0.585], ["Si", 0.3188, 0.6553, 0.5881], ["Si", 0.3339, 0.167, 0.5821], ["Si", 0.5022, 0.4994, 0.585], ["Si", 0.6599, 0.8295, 0.5871], ["Si", 0.4919, 0.9985, 0.5864], ["Si", 0.6663, 0.3338, 0.5839], ["Si", 0.8299, 0.6643, 0.5819], ["Si", 0.8375, 0.1667, 0.5842], ["C", 0.1622, 0.6651, 0.5708], ["C", 0.3324, 1.0, 0.569], ["C", 0.1647, 0.1685, 0.5714], ["C", 0.335, 0.4996, 0.5718], ["C", 0.4925, 0.8295, 0.5744], ["C", 0.4995, 0.3333, 0.5702], ["C", 0.6641, 0.6686, 0.5707], ["C", 0.8278, 0.9947, 0.571], ["C", 0.6652, 0.1638, 0.5731], ["C", 0.8314, 0.4983, 0.5695], ["C", 0.9983, 0.8325, 0.5704], ["C", 0.9986, 0.3318, 0.5695], ["Si", 0.1666, 0.6663, 0.5308], ["Si", 0.3343, 0.9997, 0.5299], ["Si", 0.1665, 0.1678, 0.53], ["Si", 0.3341, 0.5007, 0.5313], ["Si", 0.4976, 0.8316, 0.5322], ["Si", 0.5003, 0.3337, 0.5303], ["Si", 0.665, 0.6669, 0.5307], ["Si", 0.8316, 0.9983, 0.53], ["Si", 0.6661, 0.1662, 0.5314], ["Si", 0.8329, 0.499, 0.53], ["Si", 0.9996, 0.8327, 0.5295], ["Si", 0.9999, 0.3334, 0.5302], ["C", 0.1667, 0.5, 0.5171], ["C", 0.3333, 0.8333, 0.5171], ["C", 0.1667, 1.0, 0.5171], ["C", 0.3333, 0.3333, 0.5171], ["C", 0.5, 0.6667, 0.5171], ["C", 0.5, 0.1667, 0.5171], ["C", 0.6667, 0.5, 0.5171], ["C", 0.8333, 0.8333, 0.5171], ["C", 0.6667, 1.0, 0.5171], ["C", 0.8333, 0.3333, 0.5171], ["C", 0.0, 0.6667, 0.5171], ["C", 0.0, 0.1667, 0.5171], ["Si", 0.1667, 0.5, 0.4768], ["Si", 0.3333, 0.8333, 0.4768], ["Si", 0.1667, 1.0, 0.4768], ["Si", 0.3333, 0.3333, 0.4768], ["Si", 0.5, 0.6667, 0.4768], ["Si", 0.5, 0.1667, 0.4768], ["Si", 0.6667, 0.5, 0.4768], ["Si", 0.8333, 0.8333, 0.4768], ["Si", 0.6667, 1.0, 0.4768], ["Si", 0.8333, 0.3333, 0.4768], ["Si", 0.0, 0.6667, 0.4768], ["Si", 0.0, 0.1667, 0.4768], ["C", 0.1667, 0.6667, 0.4633], ["C", 0.3333, 0.0, 0.4633], ["C", 0.1667, 0.1667, 0.4633], ["C", 0.3333, 0.5, 0.4633], ["C", 0.5, 0.8333, 0.4633], ["C", 0.5, 0.3333, 0.4633], ["C", 0.6667, 0.6667, 0.4633], ["C", 0.8333, 0.0, 0.4633], ["C", 0.6667, 0.1667, 0.4633], ["C", 0.8333, 0.5, 0.4633], ["C", 0.0, 0.8333, 0.4633], ["C", 0.0, 0.3333, 0.4633], ["Si", 0.1667, 0.6667, 0.4231], ["Si", 0.3333, 0.0, 0.4231], ["Si", 0.1667, 0.1667, 0.4231], ["Si", 0.3333, 0.5, 0.4231], ["Si", 0.5, 0.8333, 0.4231], ["Si", 0.5, 0.3333, 0.4231], ["Si", 0.6667, 0.6667, 0.4231], ["Si", 0.8333, 0.0, 0.4231], ["Si", 0.6667, 0.1667, 0.4231], ["Si", 0.8333, 0.5, 0.4231], ["Si", 0.0, 0.8333, 0.4231], ["Si", 0.0, 0.3333, 0.4231], ["C", 1.0, 0.5, 0.4098], ["C", 0.1667, 0.8333, 0.4098], ["C", 0.0, 0.0, 0.4098], ["C", 0.1667, 0.3333, 0.4098], ["C", 0.3333, 0.6667, 0.4098], ["C", 0.3333, 0.1667, 0.4098], ["C", 0.5, 0.5, 0.4098], ["C", 0.6667, 0.8333, 0.4098], ["C", 0.5, 1.0, 0.4098], ["C", 0.6667, 0.3333, 0.4098], ["C", 0.8333, 0.6667, 0.4098], ["C", 0.8333, 0.1667, 0.4098], ["Si", 1.0, 0.5, 0.3694], ["Si", 0.1667, 0.8333, 0.3694], ["Si", 0.0, 0.0, 0.3694], ["Si", 0.1667, 0.3333, 0.3694], ["Si", 0.3333, 0.6667, 0.3694], ["Si", 0.3333, 0.1667, 0.3694], ["Si", 0.5, 0.5, 0.3694], ["Si", 0.6667, 0.8333, 0.3694], ["Si", 0.5, 1.0, 0.3694], ["Si", 0.6667, 0.3333, 0.3694], ["Si", 0.8333, 0.6667, 0.3694], ["Si", 0.8333, 0.1667, 0.3694], ["C", 0.1667, 0.6667, 0.356], ["C", 0.3333, 0.0, 0.356], ["C", 0.1667, 0.1667, 0.356], ["C", 0.3333, 0.5, 0.356], ["C", 0.5, 0.8333, 0.356], ["C", 0.5, 0.3333, 0.356], ["C", 0.6667, 0.6667, 0.356], ["C", 0.8333, 0.0, 0.356], ["C", 0.6667, 0.1667, 0.356], ["C", 0.8333, 0.5, 0.356], ["C", 0.0, 0.8333, 0.356], ["C", 0.0, 0.3333, 0.356], ["H", 0.1667, 0.6667, 0.3332], ["H", 0.3333, 0.0, 0.3332], ["H", 0.1667, 0.1667, 0.3332], ["H", 0.3333, 0.5, 0.3332], ["H", 0.5, 0.8333, 0.3332], ["H", 0.5, 0.3333, 0.3332], ["H", 0.6667, 0.6667, 0.3332], ["H", 0.8333, 0.0, 0.3332], ["H", 0.6667, 0.1667, 0.3332], ["H", 0.8333, 0.5, 0.3332], ["H", 0.0, 0.8333, 0.3332], ["H", 0.0, 0.3333, 0.3332], ["Si", 0.0028, 0.5021, 0.001], ["Si", 0.164, 0.8309, 0.0007], ["Si", 0.008, 0.0052, 0.9988], ["Si", 0.172, 0.3303, 0.9984], ["Si", 0.33, 0.6664, 0.9997], ["Si", 0.3352, 0.1672, 0.0007], ["Si", 0.5051, 0.506, 0.9987], ["Si", 0.6666, 0.8395, 0.0012], ["Si", 0.5014, 1.0, 0.0009], ["Si", 0.6718, 0.3345, 0.9999], ["Si", 0.8317, 0.6713, 0.9991], ["Si", 0.839, 0.1718, 0.0015], ["C", 0.1659, 0.6665, 0.0144], ["C", 0.3345, 0.9998, 0.0131], ["C", 0.1701, 0.1679, 0.0145], ["C", 0.3357, 0.5004, 0.0118], ["C", 0.4982, 0.8331, 0.0141], ["C", 0.5048, 0.3367, 0.0119], ["C", 0.6675, 0.6716, 0.0134], ["C", 0.8386, 0.0038, 0.0126], ["C", 0.6686, 0.1675, 0.0139], ["C", 0.835, 0.5043, 0.0129], ["C", 0.9989, 0.8352, 0.0128], ["C", 0.0071, 0.3366, 0.0134], ["Si", 0.1662, 0.6661, 0.054], ["Si", 0.3333, 0.9996, 0.0535], ["Si", 0.1668, 0.1668, 0.0538], ["Si", 0.3336, 0.4996, 0.0528], ["Si", 0.4991, 0.8327, 0.0539], ["Si", 0.501, 0.3341, 0.0531], ["Si", 0.6665, 0.6674, 0.0535], ["Si", 0.8349, 0.0007, 0.0534], ["Si", 0.6667, 0.1667, 0.0539], ["Si", 0.8336, 0.5011, 0.0534], ["Si", 0.9993, 0.8336, 0.0533], ["Si", 0.0022, 0.334, 0.0536], ["C", 0.1667, 0.5, 0.067], ["C", 0.3333, 0.8333, 0.067], ["C", 0.1667, 1.0, 0.067], ["C", 0.3333, 0.3333, 0.067], ["C", 0.5, 0.6667, 0.067], ["C", 0.5, 0.1667, 0.067], ["C", 0.6667, 0.5, 0.067], ["C", 0.8333, 0.8333, 0.067], ["C", 0.6667, 1.0, 0.067], ["C", 0.8333, 0.3333, 0.067], ["C", 0.0, 0.6667, 0.067], ["C", 0.0, 0.1667, 0.067], ["Si", 0.1667, 0.5, 0.1073], ["Si", 0.3333, 0.8333, 0.1073], ["Si", 0.1667, 1.0, 0.1073], ["Si", 0.3333, 0.3333, 0.1073], ["Si", 0.5, 0.6667, 0.1073], ["Si", 0.5, 0.1667, 0.1073], ["Si", 0.6667, 0.5, 0.1073], ["Si", 0.8333, 0.8333, 0.1073], ["Si", 0.6667, 1.0, 0.1073], ["Si", 0.8333, 0.3333, 0.1073], ["Si", 0.0, 0.6667, 0.1073], ["Si", 0.0, 0.1667, 0.1073], ["C", 0.1667, 0.6667, 0.1208], ["C", 0.3333, 0.0, 0.1208], ["C", 0.1667, 0.1667, 0.1208], ["C", 0.3333, 0.5, 0.1208], ["C", 0.5, 0.8333, 0.1208], ["C", 0.5, 0.3333, 0.1208], ["C", 0.6667, 0.6667, 0.1208], ["C", 0.8333, 0.0, 0.1208], ["C", 0.6667, 0.1667, 0.1208], ["C", 0.8333, 0.5, 0.1208], ["C", 0.0, 0.8333, 0.1208], ["C", 0.0, 0.3333, 0.1208], ["Si", 0.1667, 0.6667, 0.161], ["Si", 0.3333, 0.0, 0.161], ["Si", 0.1667, 0.1667, 0.161], ["Si", 0.3333, 0.5, 0.161], ["Si", 0.5, 0.8333, 0.161], ["Si", 0.5, 0.3333, 0.161], ["Si", 0.6667, 0.6667, 0.161], ["Si", 0.8333, 0.0, 0.161], ["Si", 0.6667, 0.1667, 0.161], ["Si", 0.8333, 0.5, 0.161], ["Si", 0.0, 0.8333, 0.161], ["Si", 0.0, 0.3333, 0.161], ["C", 1.0, 0.5, 0.1743], ["C", 0.1667, 0.8333, 0.1743], ["C", 0.0, 0.0, 0.1743], ["C", 0.1667, 0.3333, 0.1743], ["C", 0.3333, 0.6667, 0.1743], ["C", 0.3333, 0.1667, 0.1743], ["C", 0.5, 0.5, 0.1743], ["C", 0.6667, 0.8333, 0.1743], ["C", 0.5, 1.0, 0.1743], ["C", 0.6667, 0.3333, 0.1743], ["C", 0.8333, 0.6667, 0.1743], ["C", 0.8333, 0.1667, 0.1743], ["Si", 1.0, 0.5, 0.2147], ["Si", 0.1667, 0.8333, 0.2147], ["Si", 0.0, 0.0, 0.2147], ["Si", 0.1667, 0.3333, 0.2147], ["Si", 0.3333, 0.6667, 0.2147], ["Si", 0.3333, 0.1667, 0.2147], ["Si", 0.5, 0.5, 0.2147], ["Si", 0.6667, 0.8333, 0.2147], ["Si", 0.5, 1.0, 0.2147], ["Si", 0.6667, 0.3333, 0.2147], ["Si", 0.8333, 0.6667, 0.2147], ["Si", 0.8333, 0.1667, 0.2147], ["C", 0.1667, 0.6667, 0.2281], ["C", 0.3333, 0.0, 0.2281], ["C", 0.1667, 0.1667, 0.2281], ["C", 0.3333, 0.5, 0.2281], ["C", 0.5, 0.8333, 0.2281], ["C", 0.5, 0.3333, 0.2281], ["C", 0.6667, 0.6667, 0.2281], ["C", 0.8333, 0.0, 0.2281], ["C", 0.6667, 0.1667, 0.2281], ["C", 0.8333, 0.5, 0.2281], ["C", 0.0, 0.8333, 0.2281], ["C", 0.0, 0.3333, 0.2281], ["H", 0.1667, 0.6667, 0.2509], ["H", 0.3333, 0.0, 0.2509], ["H", 0.1667, 0.1667, 0.2509], ["H", 0.3333, 0.5, 0.2509], ["H", 0.5, 0.8333, 0.2509], ["H", 0.5, 0.3333, 0.2509], ["H", 0.6667, 0.6667, 0.2509], ["H", 0.8333, 0.0, 0.2509], ["H", 0.6667, 0.1667, 0.2509], ["H", 0.8333, 0.5, 0.2509], ["H", 0.0, 0.8333, 0.2509], ["H", 0.0, 0.3333, 0.2509], ["O", 0.8213, 0.6516, 0.6162], ["O", 0.7643, 0.0257, 0.6643], ["O", 0.5295, 0.6617, 0.8338], ["O", 0.9374, 0.2625, 0.825], ["O", 0.8477, 0.1987, 0.9666], ["O", 0.8425, 0.6859, 0.8093], ["Si", 0.0851, 0.9796, 0.6683], ["O", 0.4718, 0.8103, 0.9244], ["O", 0.8035, 0.4691, 0.8772], ["O", 0.81, 0.6738, 0.9641], ["Si", 0.814, 0.1565, 0.9006], ["O", 0.2816, 0.9174, 0.917], ["Si", 0.771, 0.5295, 0.7932], ["O", 0.2333, 0.0769, 0.7485], ["O", 0.8222, 0.4196, 0.806], ["Si", 0.9012, 0.1274, 0.7586], ["Si", 0.6637, 0.8526, 0.6572], ["O", 0.9933, 0.8044, 0.6661], ["Si", 0.8464, 0.3381, 0.9531], ["Si", 0.2325, 0.1262, 0.8238], ["Si", 0.9441, 0.4789, 0.8922], ["O", 0.8912, 0.0399, 0.7874], ["O", 0.0716, 0.0991, 0.8329], ["O", 0.7483, 0.7817, 0.672], ["O", 0.5968, 0.81, 0.7821], ["O", 0.9885, 0.4748, 0.6176], ["O", 0.1583, 0.3524, 0.6191], ["O", 0.1186, 0.5719, 0.665], ["O", 0.2751, 0.5569, 0.7032], ["Si", 0.4523, 0.6458, 0.6998], ["O", 0.0364, 0.0265, 0.9641], ["O", 0.1468, 0.8111, 0.9668], ["O", 0.6724, 0.3581, 0.6186], ["O", 0.0402, 0.613, 0.9119], ["O", 0.5485, 0.7435, 0.7268], ["O", 0.8183, 0.5391, 0.7597], ["Si", 0.6691, 0.608, 0.943], ["Si", 0.9324, 0.3595, 0.7993], ["Si", 0.1866, 0.1622, 0.9495], ["O", 0.8963, 0.2711, 0.7689], ["O", 0.3242, 0.1651, 0.9662], ["O", 0.054, 0.1792, 0.7407], ["Si", 0.1733, 0.1458, 0.7247], ["O", 0.5114, 0.9971, 0.9656], ["Zr", 0.9317, 0.9015, 0.8052], ["O", 0.3106, 0.6675, 0.9658], ["O", 0.2048, 0.8264, 0.7655], ["O", 0.8441, 0.6666, 0.7111], ["Si", 0.8318, 0.6961, 0.6781], ["Si", 0.9192, 0.1422, 0.6488], ["O", 0.5044, 0.5259, 0.6983], ["Si", 0.4358, 0.4042, 0.7857], ["O", 0.347, 0.4891, 0.7906], ["Si", 0.595, 0.8724, 0.7497], ["O", 0.217, 0.7535, 0.7126], ["O", 0.7505, 0.0141, 0.742], ["Si", 0.5478, 0.7485, 0.9022], ["Si", 0.448, 0.5334, 0.8582], ["O", 0.288, 0.4018, 0.8503], ["O", 0.1658, 0.9767, 0.8033], ["Si", 0.5194, 0.7834, 0.8138], ["Zr", 0.2165, 0.7387, 0.9361], ["O", 0.0371, 0.4368, 0.8724], ["Si", 0.3114, 0.0074, 0.6312], ["Zr", 0.3506, 0.0865, 0.892], ["Zr", 0.0681, 0.2797, 0.8559], ["O", 0.5444, 0.2572, 0.8961], ["Si", 0.2936, 0.7842, 0.7438], ["O", 0.5956, 0.9404, 0.8292], ["O", 0.4434, 0.9747, 0.8716], ["O", 0.6586, 0.8321, 0.6221], ["O", 0.9662, 0.507, 0.7144], ["O", 0.9878, 0.4842, 0.9652], ["O", 0.6584, 0.7215, 0.9211], ["O", 0.1763, 0.8622, 0.6169], ["O", 0.348, 0.7205, 0.8087], ["O", 0.0965, 0.4961, 0.7976], ["O", 0.6617, 0.8611, 0.9666], ["Si", 0.5892, 0.9836, 0.8625], ["O", 0.307, 0.1184, 0.852], ["O", 0.7008, 0.3343, 0.9647], ["O", 0.6454, 0.3953, 0.7174], ["O", 0.2722, 0.6169, 0.6211], ["O", 0.8562, 0.1495, 0.6175], ["O", 0.5042, 0.7592, 0.6722], ["O", 0.4575, 0.4085, 0.7519], ["O", 0.4635, 0.9093, 0.7466], ["O", 0.5971, 0.4635, 0.7982], ["O", 0.6332, 0.8726, 0.8788], ["O", 0.537, 0.5031, 0.6197], ["O", 0.6809, 0.5008, 0.9208], ["O", 0.0168, 0.0565, 0.6472], ["Si", 0.5915, 0.9326, 0.9463], ["Si", 0.4891, 0.3957, 0.7188], ["O", 0.2531, 0.0175, 0.6623], ["O", 0.7254, 0.1431, 0.8719], ["O", 0.0782, 0.0315, 0.7002], ["O", 0.2732, 0.6329, 0.7559], ["O", 0.5642, 0.4837, 0.8677], ["Si", 0.1111, 0.465, 0.6381], ["Si", 0.1348, 0.5879, 0.6989], ["Si", 0.6862, 0.5074, 0.631], ["O", 0.9624, 0.1658, 0.8919], ["O", 0.2208, 0.1553, 0.9165], ["O", 0.7359, 0.5351, 0.6635], ["O", 0.0075, 0.3072, 0.6598], ["O", 0.527, 0.5247, 0.9637], ["O", 0.1789, 0.3046, 0.9635], ["Si", 0.6429, 0.4262, 0.8896], ["O", 0.9786, 0.8694, 0.7661], ["O", 0.458, 0.0019, 0.6213], ["O", 0.8597, 0.3254, 0.9172], ["O", 0.3326, 0.2492, 0.8011], ["Si", 0.1499, 0.938, 0.7684], ["Si", 0.2622, 0.5789, 0.7883], ["Si", 0.82, 0.5177, 0.7256], ["O", 0.7117, 0.0484, 0.9248], ["O", 0.3315, 0.1556, 0.6165], ["O", 0.4225, 0.6064, 0.8869], ["O", 0.3264, 0.2624, 0.7095]]}, "definitions": "The barrier for holes is the channel's valence edge less the insulator's, and that for electrons is the insulator's conduction edge less the channel's. By our own rule, the glass's valence edge passes over one filled level for every 20 anions, which in oxides usually puts it 0.2 to 0.7 eV under the highest, and with nitrogen can put it further. Its conduction edge passes over up to as many empty levels that are spread over fewer than ten atoms.", "run_times": ["r²SCAN and HSE06 on the channel's crystal (8 atoms): 8 s on 16 vCPUs (Intel Xeon).", "melt, quench and vibrations of the glass with PET-MAD, 6 runs (114 atoms): 2,374 to 2,482 s each on 4 vCPUs (AMD EPYC).", "r²SCAN relaxation of the glass in the DFT code, 6 runs (114 atoms): 124 to 277 s each on 16 vCPUs (AMD EPYC, Intel Xeon).", "levels of the glass in the DFT code, once with HSE06 and twice with dielectric-dependent PBE0, 6 runs (114 atoms): 188 to 464 s each on 16 vCPUs (AMD EPYC, Intel Xeon).", "melt and quench of the insulator on the channel with PET-MAD, 10 runs (288 atoms): 868 to 1,802 s each on 16 vCPUs (AMD EPYC, Intel Xeon).", "r²SCAN relaxation of the stack in the DFT code, 10 runs (384 atoms): 182 to 245 s each on 16 vCPUs (AMD EPYC)."]}